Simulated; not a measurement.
{"formula": "Cu9In11Se20", "space_group": "I-4", "property": "orbital make-up of the electronic states", "method": {"name": "r²SCAN+rVV10, with Löwdin's projections of the states", "program": "our DFT code", "known_error": "In our tests on 61 crystals, our DFT code and VASP agreed within 0.05 eV on a centre and 1 point on a share nine times in ten, but another choice of orbitals often changes a share by 10 to 60% of itself, and typically moves a centre by 0.1 eV, or by 0.3 for an early metal's d and 0.7 for a metal's p."}, "notes": ["Our DFT code projects the states on free atoms' orbitals, made orthogonal by Löwdin's method, and our own script averages over energy, so counts and shares are approximate.", "A shell's centre is the mean energy of the middle 80% of its filled states, over all its element's atoms, and its marks are the means around their 10% and 90% points. Its count includes its share of the bonds, so a formally empty shell has one too.", "Energies are from the valence-band top, and states are counted down to −12 eV, or −17 for In 5s, In 5p and Se 4p. A shell may have gaps between its marks, so its centre is a mean and needn't be a level. Weight in a distant band can pull a mark far out, and the centre too.", "The shares of the highest filled and the lowest empty state are means over any states that are degenerate with them. Those within 0.3 eV can differ, since a flatter band nearby can outweigh that state.", "The rest of the states lies in shells that aren't named, such as most elements' outer s, or in no orbital, as between the atoms. Most metals' empty p shells aren't projected on, so their neighbours' counts and shares take in part of that weight.", "These states are calculated without spin–orbit coupling, which would split In 5p and Se 4p.", "The remaining notes are on the crystal's structure and ground state.", "r²SCAN+rVV10 puts Cu's and Ag's filled d levels too high, so such a compound's gap is typically 0.6 to 1.1 eV too narrow, and can close."], "values": {"filled_shells": {"Cu 3d": {"electrons_per_atom": 9.8, "centre_eV": -2.59, "lower_mark_eV": -4.3, "upper_mark_eV": -1.6}, "In 5s": {"electrons_per_atom": 1.1, "centre_eV": -6.84, "lower_mark_eV": -12.3, "upper_mark_eV": -2.1}, "In 5p": {"electrons_per_atom": 1.5, "centre_eV": null, "lower_mark_eV": null, "upper_mark_eV": -2.4}, "Se 4p": {"electrons_per_atom": 4.6, "centre_eV": -4.42, "lower_mark_eV": -6.7, "upper_mark_eV": -1.8}}, "shares_within_0.3_eV_of_the_valence_band_top_percent": {"Se 4p": 46, "In 5s": 34, "Cu 3d": 6, "In 5p": 5, "the rest": 9}, "shares_within_0.3_eV_of_the_conduction_band_bottom_percent": {"Se 4p": 35, "In 5s": 33, "In 5p": 7, "Cu 3d": 4, "the rest": 20}, "shares_of_the_highest_filled_state_percent": {"Se 4p": 49, "In 5s": 36, "Cu 3d": 4, "In 5p": 4, "the rest": 6}, "shares_of_the_lowest_empty_state_percent": {"Se 4p": 39, "In 5s": 36, "In 5p": 6, "Cu 3d": 3, "the rest": 16}}, "structure": {"cell": {"a": 13.037, "c": 11.774}, "sites": [["Cu", "2a", 0, 0, 0], ["Cu", "8g", 0.0998, 0.292, 0.4887], ["Cu", "8g", 0.103, 0.7993, 0.2509], ["In", "2b", 0, 0, 0.5], ["In", "2c", 0, 0.5, 0.25], ["In", "2d", 0, 0.5, 0.75], ["In", "8g", 0.0946, 0.8051, 0.7496], ["In", "8g", 0.1046, 0.2933, 0.0088], ["Se", "8g", 0.0337, 0.1408, 0.1299], ["Se", "8g", 0.0456, 0.6617, 0.373], ["Se", "8g", 0.0642, 0.6625, 0.9013], ["Se", "8g", 0.0647, 0.1562, 0.6215], ["Se", "8g", 0.2437, 0.7463, 0.1307]], "relaxed_in": "r²SCAN+rVV10", "starting_structure": "a calculated one from the Materials Project"}, "ground_state": {"method": "r²SCAN+rVV10", "program": "our DFT code", "energy_above_hull_meV_per_atom": 46, "magnetic_order": "none"}, "notes_on_the_results": {"notes": ["Part of In 5p lies far down, among the s bands, which pull its lower mark down to −14.5 eV, and can pull its centre too, which comes out at −6.62 eV, so neither is given as a value."]}, "run_times": {"this_property": ["Our DFT code, r²SCAN+rVV10 single point with density of states (40 atoms, 4×4×4 k-mesh, 7×7×7 k-mesh for the density of states): 7.2 min on 16 vCPUs (AMD EPYC)."]}}